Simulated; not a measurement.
{"formula": "InAl2Sb3", "space_group": "Cc", "property": "point defect", "of": {"defect": "Pm on In's site"}, "method": {"name": "HSE06 supercell at one k-point, with the atoms held where r²SCAN+rVV10 left them after a search in PBEsol, and corrected for its size, with the 4f electrons of Pm held in the core, as many as Pm³⁺ has", "program": "VASP 6.6.1, with our DFT code for the band gap and the permittivities, and pydefect 0.10.1 for the correction", "known_error": "This sort of defect wasn't checked systematically, but donors' levels deeper than 0.1 eV were 0.3 eV from measured ones on average, and anion vacancies' 0.5 eV; any level at which the 4f shell of Pm gains or loses an electron is missing, and so is any charge that needs one."}, "notes": ["Charges from +2 to −2 were calculated, in a supercell of 48 atoms whose images lie 11.7 Å apart. There, at one mean-value k-point, away from Γ, VASP relaxed 19 defect structures with PBEsol, and then, with r²SCAN+rVV10, the best at each charge that the defect held. A relaxation stops, often at its first step in the second functional, once it is predicted to gain under 4 meV more in the first or 8 meV in the second, and that gain is counted. One that runs out of steps may have up to 50 meV left. The size correction (after Kumagai and Oba) uses a static permittivity of 12.8 to 12.9 by axis.", "The 4f electrons of Pm are held in the core, so any band edge, level or trapping that they would bring is left out.", "An electron that might trap itself beside it wasn't sought. Only the nearest neighbours are listed, so longer bonds may be left out.", "The remaining notes are on the crystal's structure and ground state.", "The gap in r²SCAN+rVV10 is typically 20 to 30% too narrow, by our tests.", "With spin–orbit coupling a gap in r²SCAN+rVV10 is usually too narrow, so it needn't be nearer the real one than the gap without."], "structure": {"cell": {"a": 7.675, "b": 13.308, "c": 7.675, "beta": 109.31}, "sites": [["In", "4a", 0, 0.0856, 0], ["Al", "4a", 0.0003, 0.253, 0.5006], ["Al", "4a", 0.0006, 0.4171, 1.0001], ["Sb", "4a", 0.1111, 0.4177, 0.3686], ["Sb", "4a", 0.1311, 0.2583, 0.8701], ["Sb", "4a", 0.1344, 0.0909, 0.3869]], "relaxed_in": "r²SCAN+rVV10", "starting_structure": "a calculated one from the Alexandria database"}, "values": {"host_band_gap_eV": 1.62, "stable_charges": [0], "transition_levels": []}, "ground_state": {"method": "r²SCAN+rVV10", "program": "our DFT code", "energy_above_hull_meV_per_atom": 1, "magnetic_order": "none"}, "notes_on_the_results": {"notes": ["VASP then ran HSE06 on three of the defect's structures and on the perfect cell, with the atoms held. Those are the states that were stable in r²SCAN or might become so, and the hybrid hasn't tested any other charge. The valence-band top is the perfect cell's highest level, moved by r²SCAN's step from its k-point to the true top, and the gap of 1.6 eV is HSE06's by our DFT code. These values leave out spin–orbit coupling, which narrows the ground state's gap by 0.21 eV.", "The defect is neutral at every Fermi level, with no level found in the gap. No positive state was found to be stable in the gap. No negative state was found to be stable in the gap (though the crossing (0/−1) lies only 0.14 eV inside the conduction band).", "Counting from the valence-band top, the study from r²SCAN+rVV10's energies, in the same gap, has no level in the gap.", "At a charge of 0, it has 4 Sb at 2.98 to 3.63 Å and 3 Al at 3.37 to 3.44 Å, where In had 4 Sb at 2.81 Å (of which 1 Sb is now 3.73 Å away), and lies 1.6 Å off the site."]}, "run_times": {"this_property": ["Our DFT code, r²SCAN single point, 2 runs (12 atoms): 11 s (3×3×3 k-mesh) and 29 s (5×5×5 k-mesh) on 4 vCPUs (AMD EPYC).", "Our DFT code, r²SCAN single point with band energies (12 atoms, 3×3×3 k-mesh, bands at 72 k-points): 20 s on 16 vCPUs (AMD EPYC).", "Our DFT code, r²SCAN single point with band energies, 3 runs (12 atoms): from 13 s (3×3×3 k-mesh, bands at 8 k-points) to 20 s (4×4×4 k-mesh, bands at 4 k-points) on 4 vCPUs (AMD EPYC), summing to 53 s.", "Our DFT code, HSE06 single point with band energies (12 atoms, 36 k-points, bands at 2 k-points): 2.5 min on 16 vCPUs (AMD EPYC).", "Our DFT code, r²SCAN DFPT Γ-point phonons, permittivity and Born charges with their ground state (12 atoms, 4×4×4 k-mesh, 6×6×6 k-mesh for the density and further k-points of its own for the field's response): 7.3 min on 16 vCPUs (AMD EPYC).", "pydefect, finite-size charge corrections, 20 runs: 2 to 4 s each on 4 vCPUs (AMD EPYC), summing to 44 s.", "Its runs, timed or not, include those on the perfect crystal, and the semilocal search for the defect's structures."]}}